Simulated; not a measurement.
{"formula": "Ag5InF8", "space_group": "C2/m", "property": "effective masses", "method": {"name": "r²SCAN without spin–orbit coupling or phonons, as the bare bands' conductivity masses, averaged over each edge's carriers at 300 K", "program": "The DFT code and BoltzTraP2 26.3.1"}, "notes": ["A carrier's mass is the harmonic mean over directions.", "The distance to the next band is the least at one k-point, among the states within 0.1 eV of the edge.", "Spin–orbit coupling on its heavy atoms can change the masses markedly.", "Values are capped at 50 mₑ. A heavier mass is only rough, and the interpolation's noise can make it far too light.", "The remaining notes are on the crystal's structure and ground state.", "r²SCAN puts Cu's and Ag's filled d levels too high, so such a compound's gap is typically 1 to 2 eV too narrow, and can close."], "caution": "Some of these results are doubtful; see the notes after them.", "structure": {"cell": {"a": 9.664, "b": 7.501, "c": 7.235, "beta": 123.35}, "sites": [["Ag", "2a", 0, 0, 0], ["Ag", "4e", 0.25, 0.25, 0], ["Ag", "4i", 0.3977, 0, 0.5967], ["In", "2c", 0, 0, 0.5], ["F", "4i", 0.2465, 0, 0.7699], ["F", "4i", 0.2899, 0, 0.2132], ["F", "8j", 0.0499, 0.1884, 0.332]], "relaxed_in": "r²SCAN", "starting_structure": "a calculated one from the Alexandria database"}, "values": {"electron_mass_mₑ": 0.49, "electron_masses_by_direction_mₑ": {"along b": 0.44, "at 10° from the normal to the ab plane": 0.48, "at 10° from a": 0.57}, "electron_density_of_states_mass_mₑ": 0.49, "effective_density_of_conduction_states_at_300_K_per_cm3": 8.7e+18, "conduction_bottom_at": "Γ", "distance_to_the_next_conduction_band_eV": 4.17, "hole_mass_mₑ": 9.9, "hole_masses_by_direction_mₑ": {"along b": 4.2, "at 4° from c": 22, "at 4° from the normal to the bc plane": "over 50"}, "hole_density_of_states_mass_mₑ": 16, "effective_density_of_valence_states_at_300_K_per_cm3": 1.6e+21, "valence_top_at": "Γ", "distance_to_the_next_valence_band_eV": 0.01}, "ground_state": {"method": "r²SCAN", "program": "dft", "energy_above_hull_meV_per_atom": 42, "magnetic_order": "none"}, "notes_on_the_results": {"notes": ["Holes, whose edge lies at Γ: 4.15 mₑ along b, 22.5 at 4° from c and 61 at 4° from the normal to the bc plane, with a harmonic mean of 9.95. Their density-of-states mass, with all bands and valleys, is 16.1 mₑ. At the edge's own wavevector, the next band lies 0.04 eV lower. Among the states within 0.1 eV of the edge, that vertical distance falls to about 0.01 eV.", "The gap of these bands, 0.90 eV, is well under HSE06's with spin–orbit coupling, 2.25, so their edges may be other states than the real ones, or have other shapes.", "The remaining notes are on the crystal's structure and ground state.", "Another structure of this formula, one built by analogy with a form of ErAg₅F₈, in space group I-4, lies 28 meV per atom below the crystal."], "on_the_method": {"known_error": "We have no test on bands as narrow as its holes', whose masses depend strongly on the functional, and whose real carriers often hop as small polarons."}}, "run_times": {"this_property": ["r²SCAN single point with band energies, 5 runs (14 atoms, 100 k-points): from 8 s (bands at 72 k-points) to 19 s (bands at 320 k-points) on 16 vCPUs (AMD EPYC), summing to 75 s.", "r²SCAN single point with band energies (14 atoms, 100 k-points, bands at 1 k-point): 15 s on 4 vCPUs (AMD EPYC).", "BoltzTraP2, band interpolation and Boltzmann transport (14 atoms, 6 bands, 589 irreducible k-points): 6 s on 4 vCPUs (AMD EPYC).", "Together these used 21 vCPU-minutes."]}}